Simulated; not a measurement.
{"series": "Core levels after adsorption of CH2 on hydroxylated crystalline oxides", "what_changes": "the oxide", "about": "These values are gathered from the members' own records, and the series may have further members that aren't given here. A pair of members is compared in the methods that have both. The methods disagree on it if two put it in opposite orders, each by more than any stated margin, and it's otherwise too close to tell if one is within that margin. Signs are counted likewise. A percentage is null where the mean size is within the margin. Agreement between methods doesn't show that they're right.", "quantities": [{"quantity": "C 1s binding energy from the clean face's vacuum level, in eV", "methods_and_checks": ["Plane-wave PAW DFT in VASP 6.6.1, as the difference of total energies with and without a core hole, corrected on a surface for the hole's periodic images. Each functional takes the same structure, which r²SCAN+rVV10 in our DFT code relaxed, mostly from a learned potential's proposal. Each element's binding energies are tied to one measured line, so the functionals' agreement on their size shows little, and it's their changes between members that test them. The runs have a frozen core, and on our test molecules r²SCAN's 2p shifts of Al, Si, P and S were on average 6 to 7% larger than all-electron PySCF's, by up to 0.6 eV, and some metals' were off by as large a share or more. A small shift whose initial- and final-state parts nearly cancel can be off by a larger one. A member with unlike atoms of an element gives the sort that its note names. Unless the quantity names an element, that atom can be of another element from one member to the next, as the one that binds comes first. Outside metals each face has its own zero, its vacuum level, so a change of binding energy between faces includes that of their potentials, and spectra wouldn't show it as it stands. Members can differ in their site and coverage, and their own records have the known errors."], "members": [{"member": "hydroxylated α-Al₂O₃(0001), with 15.3 bridging OH per nm²", "note": "1s of C in CH2, bonded to 2 H, and to O of the surface", "r²SCAN": 288.47, "HSE06": 288.51, "PBEsol": 288.55}, {"member": "α-cristobalite SiO₂(101) with 4.9 single silanols per nm²", "note": "1s of C in CH2, bonded to 2 H, and to O and Si of the surface; its sort is unchecked against measurements", "r²SCAN": 291.32, "HSE06": 291.47, "PBEsol": 291.3}, {"member": "hydroxylated monoclinic HfO₂(-111), with 2.3 terminal OH and 2.3 bridging OH per nm²", "note": "1s of C in CH2, bonded to 2 H, and to O and Hf of the surface; its sort is unchecked against measurements", "r²SCAN": 289.27, "HSE06": 289.34, "PBEsol": 289.35}], "agreement": {"margin": 0.1, "all methods": {"on_each_member's_sign": {"agree": 3, "disagree": 0}, "on_each_pair's_order": {"agree": 3, "disagree": 0}}, "HSE06 against r²SCAN": {"on_each_member's_sign": {"agree": 3, "disagree": 0}, "on_each_pair's_order": {"agree": 3, "disagree": 0}, "mean_difference": 0.0867, "mean_absolute_difference_as_percent_of_the_mean_size": 0.0, "mean_absolute_difference_in_changes_between_members_as_percent_of_their_mean_size": 3.9}, "PBEsol against r²SCAN": {"on_each_member's_sign": {"agree": 3, "disagree": 0}, "on_each_pair's_order": {"agree": 3, "disagree": 0}, "mean_difference": 0.0467, "mean_absolute_difference_as_percent_of_the_mean_size": 0.0, "mean_absolute_difference_in_changes_between_members_as_percent_of_their_mean_size": 3.5}}}, {"quantity": "shift from the substrate's own line, of a surface atom that the species has changed, in eV", "methods_and_checks": ["Plane-wave PAW DFT in VASP 6.6.1, as the difference of total energies with and without a core hole, corrected on a surface for the hole's periodic images. Each functional takes the same structure, which r²SCAN+rVV10 in our DFT code relaxed, mostly from a learned potential's proposal. Each element's binding energies are tied to one measured line, so the functionals' agreement on their size shows little, and it's their changes between members that test them. The runs have a frozen core, and on our test molecules r²SCAN's 2p shifts of Al, Si, P and S were on average 6 to 7% larger than all-electron PySCF's, by up to 0.6 eV, and some metals' were off by as large a share or more. A small shift whose initial- and final-state parts nearly cancel can be off by a larger one. A member with unlike atoms of an element gives the sort that its note names. Unless the quantity names an element, that atom can be of another element from one member to the next, as the one that binds comes first. Outside metals each face has its own zero, its vacuum level, so a change of binding energy between faces includes that of their potentials, and spectra wouldn't show it as it stands. Members can differ in their site and coverage, and their own records have the known errors."], "members": [{"member": "hydroxylated α-Al₂O₃(0001), with 15.3 bridging OH per nm²", "note": "1s of surface O bonded to H and 2 Al, and to C of the species", "r²SCAN": 2.94, "HSE06": 2.96, "PBEsol": 2.91}, {"member": "α-cristobalite SiO₂(101) with 4.9 single silanols per nm²", "note": "1s of surface O bonded to 2 Si, and to C of the species; its sort is unchecked against measurements", "r²SCAN": 1.95, "HSE06": 2.0, "PBEsol": 2.0}, {"member": "hydroxylated monoclinic HfO₂(-111), with 2.3 terminal OH and 2.3 bridging OH per nm²", "note": "4f7/2 of surface Hf bonded to 5 O, and to C of the species; its sort is unchecked against measurements", "r²SCAN": -0.27, "HSE06": -0.29, "PBEsol": -0.22}], "agreement": {"margin": 0.1, "all methods": {"on_each_member's_sign": {"agree": 3, "disagree": 0}, "on_each_pair's_order": {"agree": 3, "disagree": 0}}, "HSE06 against r²SCAN": {"on_each_member's_sign": {"agree": 3, "disagree": 0}, "on_each_pair's_order": {"agree": 3, "disagree": 0}, "mean_difference": 0.0167, "mean_absolute_difference_as_percent_of_the_mean_size": 1.7, "mean_absolute_difference_in_changes_between_members_as_percent_of_their_mean_size": 2.2}, "PBEsol against r²SCAN": {"on_each_member's_sign": {"agree": 3, "disagree": 0}, "on_each_pair's_order": {"agree": 3, "disagree": 0}, "mean_difference": 0.0233, "mean_absolute_difference_as_percent_of_the_mean_size": 2.5, "mean_absolute_difference_in_changes_between_members_as_percent_of_their_mean_size": 2.5}}}]}